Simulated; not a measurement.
{"formula": "Ba2SiO4", "space_group": "Pnma", "property": "core-level binding energy in X-ray photoemission", "of": {"line": "Ba 3d5/2"}, "method": {"name": "HSE06 without the valence electrons' spin–orbit coupling, with a core electron taken out of one atom in a supercell of 56 atoms, and the valence electrons relaxed (ΔSCF)", "program": "dft", "known_error": "In our tests without moments, this calculation in HSE06 put 15 measured lines of elements past Ti too low by 0.4 to 2.8 eV, and in our runs it put the 3d lines of Ba and Cs about 5 eV below estimates that add r²SCAN's shift to the metal's measured line, so only differences between one element's crystals should be set against measurements."}, "notes": ["The hole leaves the supercell charged. The DFT code adds 0.63 eV for its periodic images, with the electrons' permittivity of 3.3 to 3.4 that it gives in r²SCAN.", "Counted from the valence band's top, an energy tells as much of that top as of the atom's charge, and a spectrum that is counted from the Fermi level would lie higher.", "The sites of Ba are numbered as the structure lists them, and a value without a site is the mean over its atoms.", "The energies are the calculation's own, with no measured line to set their scale. In the supercell, the DFT code's search for a lower state of the electrons was off. Satellites, vibrations and surfaces are left out.", "The remaining notes are on the crystal's structure and ground state.", "The gap in r²SCAN is typically 20 to 30% too narrow, by our tests."], "structure": {"cell": {"a": 7.521, "b": 5.802, "c": 10.257}, "sites": [["Ba", "4c", 0.0086, 0.25, 0.1943], ["Ba", "4c", 0.3389, 0.25, 0.9155], ["Si", "4c", 0.272, 0.25, 0.5794], ["O", "4c", 0.1941, 0.25, 0.4291], ["O", "4c", 0.4885, 0.25, 0.584], ["O", "8d", 0.1929, 0.0189, 0.6498]], "relaxed_in": "r²SCAN", "starting_structure": "a calculated one from the Materials Project"}, "values": {"binding_energy_from_the_valence_band_top_eV": 773.31, "binding_energy_from_the_valence_band_top_by_site_eV": {"Ba1": 772.87, "Ba2": 773.75}, "counted_from": "the valence band's top"}, "ground_state": {"method": "r²SCAN", "program": "dft", "energy_above_hull_meV_per_atom": 0, "magnetic_order": "none"}, "notes_on_the_results": {"notes": ["The same calculation in plain r²SCAN gives a mean of 776.93 eV. Part of that difference is the core's own, and alike in all of the element's crystals."]}, "run_times": {"this_property": ["HSE06 single point (28 atoms, 16 k-points): 28 s on 16 vCPUs (AMD EPYC).", "r²SCAN DFPT permittivity and Born charges with their ground state (28 atoms, 24 k-points, 24-point k-mesh for the density and further k-points of its own for the field's response): 16 s on 16 vCPUs (AMD EPYC).", "pydefect, image-charge correction: 2 s on 4 vCPUs (AMD EPYC).", "HSE06 ΔSCF core-level binding energy from a ground state and a spin-polarised core-hole run, 2 runs (56 atoms, 8 k-points): 11 to 12 min each on 32 vCPUs (AMD EPYC).", "r²SCAN single point (28 atoms, 16 k-points): 15 s on 4 vCPUs (AMD EPYC).", "r²SCAN ΔSCF core-level binding energy from a ground state and a spin-polarised core-hole run, 2 runs (56 atoms, 8 k-points): 56 to 63 s each on 16 vCPUs (AMD EPYC).", "Together these used 13 vCPU-hours."]}}